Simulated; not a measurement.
{"formula": "Na3SbO3", "space_group": "I-43m", "property": "orbital make-up of the electronic states", "method": {"name": "r²SCAN, with Löwdin's projections of the states", "program": "our DFT code", "known_error": "In our tests on 61 crystals, our DFT code and VASP agreed within 0.05 eV on a centre and 1 point on a share nine times in ten, but another choice of orbitals often changes a share by 10 to 60% of itself, and typically moves a centre by 0.1 eV, or by 0.3 for an early metal's d and 0.7 for a metal's p."}, "notes": ["Our DFT code projects the states on free atoms' orbitals, made orthogonal by Löwdin's method, and our own script averages over energy, so counts and shares are approximate.", "A shell's centre is the mean energy of the middle 80% of its filled states, over all its element's atoms, and its marks are the means around their 10% and 90% points. Its count includes its share of the bonds, so a formally empty shell has one too.", "What a shell has below the lowest energy that is counted, as in the 2s bands of N, O and F, is left out, so its count can be short.", "Energies are from the valence-band top, and states are counted down to −12 eV, or −17 for Sb 5s. A shell may have gaps between its marks, so its centre is a mean and needn't be a level. Weight in a distant band can pull a mark far out, and the centre too.", "The shares of the highest filled and the lowest empty state are means over any states that are degenerate with them. Those within 0.3 eV can differ, since a flatter band nearby can outweigh that state.", "The rest of the states lies in shells that aren't named, such as most elements' outer s, or in no orbital, as between the atoms. Most metals' empty p shells aren't projected on, so their neighbours' counts and shares take in part of that weight.", "These states are calculated without spin–orbit coupling, which would split Sb 5p.", "The remaining notes are on the crystal's structure and ground state.", "The gap in r²SCAN is typically 20 to 30% too narrow, by our tests."], "values": {"filled_shells": {"Sb 5s": {"electrons_per_atom": 1.3, "centre_eV": -6.18, "lower_mark_eV": -7.8, "upper_mark_eV": -0.1}, "Sb 5p": {"electrons_per_atom": 1.8, "centre_eV": -3.08, "lower_mark_eV": -4.0, "upper_mark_eV": -0.4}, "O 2p": {"electrons_per_atom": 5.2, "centre_eV": -2.08, "lower_mark_eV": -4.2, "upper_mark_eV": -0.9}}, "shares_within_0.3_eV_of_the_valence_band_top_percent": {"O 2p": 59, "Sb 5p": 17, "Sb 5s": 16, "the rest": 8}, "shares_within_0.3_eV_of_the_conduction_band_bottom_percent": {"Sb 5p": 39, "O 2p": 23, "Sb 5s": 5, "the rest": 33}, "shares_of_the_highest_filled_state_percent": {"O 2p": 59, "Sb 5s": 19, "Sb 5p": 18, "the rest": 4}, "shares_of_the_lowest_empty_state_percent": {"Sb 5p": 40, "O 2p": 22, "Sb 5s": 3, "the rest": 35}}, "structure": {"cell": {"a": 9.465}, "sites": [["Na", "24g", 0.1216, 0.1216, 0.3972], ["Sb", "8c", 0.3547, 0.3547, 0.3547], ["O", "24g", 0.1304, 0.1304, 0.6486]], "relaxed_in": "r²SCAN", "starting_structure": "a calculated one from the Materials Project"}, "ground_state": {"method": "r²SCAN", "program": "our DFT code", "energy_above_hull_meV_per_atom": 0, "magnetic_order": "none"}, "run_times": {"this_property": ["Our DFT code, r²SCAN single point with density of states (28 atoms, 4×4×4 k-mesh, 9×9×9 k-mesh for the density of states): 34 s on 16 vCPUs (AMD EPYC)."]}}